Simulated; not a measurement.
{"formula": "SrCaAu3", "space_group": "Cmcm", "property": "optical response and colour of a metal", "method": {"name": "r²SCAN", "program": "dft", "known_error": "In our tests on 21 metals, its reflectance near 633 nm missed the measured one by 4 percentage points in the median, but by 19 to 28 in copper, TiN and AuAl₂, and in an earlier test by 38 in VN."}, "notes": ["The spectrum is that of independent particles, without local fields or spin–orbit coupling. The free electrons' damping isn't calculated, but taken as 0.1 eV. The transitions between bands are smeared by 0.1 eV, and their lifetimes, which would smooth peaks and dips, are left out.", "A reflectance is a flat surface's at normal incidence, and the colour is that of its mirror reflection in daylight. They and ε are means over polarisations. The film is free-standing and has that mean ε, and the sunlight is AM1.5G. The sphere is far smaller than the wavelength, and a value for a range is a mean over photon energy.", "r²SCAN puts the filled d bands of Au too high, so any transitions from them begin too low, in a true metal by some tenths of an eV.", "The lowest plasmon is taken as the first energy at which ε₁ rises through zero with an ε₂ under 2, or under 5 if that zero is sharp. The strongest peak of energy loss can lie far higher."], "values": {"unscreened_plasma_energy_of_free_electrons_eV": 4.09, "least_unscreened_plasma_energy_over_polarisations_eV": 3.73, "polarisation_of_plasmon_and_onset": "along c", "lowest_plasmon_eV": 7.79, "interband_onset_eV": null, "reflectance_percent": {"450 nm": 40, "550 nm": 49, "633 nm": 49, "650 nm": 50}, "permittivity_at_633_nm": {"ε1": -5.6, "ε2": 11}, "interband_ε2": {"0.5 eV": 56, "0.75 eV": 21, "1 eV": 13, "1.25 eV": 13, "1.5 eV": 18, "2 eV": 10, "3 eV": 6.6, "5 eV": 4.5}, "plasmonic_quality_−ε1/ε2_at_633_nm": 0.5, "colour_CIELAB": {"L*": 75, "a*": -3, "b*": 8, "C*": 9}, "sunlight_absorbed_by_an_opaque_piece_percent": 44, "daylight_through_a_10_nm_film_percent": 45, "width_of_hyperbolic_range_eV": 0.0, "absorption_of_a_small_sphere_in_water_um2_per_um3": {"400 to 700 nm": 27, "700 to 1350 nm": 11}, "mean_interband_ε2_from_800_to_2500_nm": 20}, "structure": {"cell": {"a": 3.978, "b": 28.268, "c": 4.541}, "sites": [["Sr", "4c", 0, 0.0734, 0.25], ["Ca", "4c", 0, 0.7934, 0.25], ["Au", "4c", 0, 0.3757, 0.25], ["Au", "4c", 0, 0.4729, 0.25], ["Au", "4c", 0, 0.6847, 0.25]], "relaxed_in": "r²SCAN", "starting_structure": "a calculated one from the Alexandria database"}, "ground_state": {"method": "r²SCAN", "program": "dft", "energy_above_hull_meV_per_atom": 6, "magnetic_order": "none"}, "notes_on_the_results": {"notes": ["The free electrons' plasma energy is 4.09 eV (3.7 along a, 3.9 along b and 4.6 along c). The plasmon is given for light polarised along c, where the crystal conducts best. That polarisation's ε₁ first rises through zero at 1.33 eV, but with an ε₂ of 11 that is too damped to count as a plasmon. The lowest zero that is sharp, or has little loss, is the plasmon at 7.79 eV. By axis, the lowest plasmons are: none under 8 eV (a zero at 1.91 eV is too damped) along a, none under 8 eV (a zero at 1.20 eV is too damped) along b and 7.79 eV (a zero at 1.33 eV is too damped) along c.", "Up to 8 eV, the mean ε₂ of the transitions between bands has local peaks of 18 at 1.5 eV and 7.5 at 3.2 eV. For light polarised along c, the ε₂ of the transitions between bands is already over 1 at 0.3 eV, the lowest energy that is looked at, so no onset is given. A clear window, in which it stays under 1 just above the plasmon, is looked for only where the plasmon lies under 5 eV.", "At 633 nm, by axis, ε is 0.56 + 3.4i along a, −14 + 15i along b and −3.5 + 15i along c. Depending on the polarisation, it reflects 22% along a, 71% along b and 54% along c, a contrast of 49 points.", "Between 0.5 and 5 eV, a small sphere of it in water absorbs with its most prominent peak at 1.70 eV, where its cross-section for each volume is 19 μm² per μm³ and ε is −2.2 + 4.2i for the polarisation that absorbs most. By 5 eV that cross-section has risen further, to 82. The sphere's plasmon needs ε₁ near −3.5 and a small ε₂.", "From 1.91 eV to 6.31 eV, ε₁ is negative for one polarisation and positive for another, and that is the widest of several such stretches. But to count as hyperbolic it has to be larger in size than ε₂ in both, and no such range is 0.05 eV wide. Within that stretch it comes nearest at 2.20 eV, where ε is 3.4 + 4.0i along a, −11 + 8.9i along b and −5.4 + 12i along c."]}, "run_times": {"this_property": ["r²SCAN single point with independent-particle optics (10 atoms, 384 k-points, 192-point k-mesh for the optics, 171 bands, k·p interpolation between the k-points): 2.3 min on 4 vCPUs (AMD EPYC)."]}}